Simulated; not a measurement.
{"formula": "K2PtCl6", "space_group": "Fm-3m", "property": "surface energy and band edges", "of": {"face": "(1 1 0)", "termination": "2 Cl, with K2PtCl2 at 1.64 Å beneath it as cut"}, "method": {"name": "r²SCAN+rVV10 on a slab, with HSE06 for the band edges that are marked so", "program": "dft", "known_error": "In our tests on ten faces, ionisation energies were on average 0.4 eV off in HSE06 and 0.8 in r²SCAN, and up to 1.1 and 1.7 too low (MgO), and seven faces' affinities 0.3 and 0.4 eV off on average, and up to 0.9 and 1.2; the surface energy is untested."}, "notes": ["The band edges are the crystal's own, and leave out the face's states in the gap.", "The cut parts a slightly buckled plane of atoms, and a face that ends in the whole plane can have very different values.", "The cut breaks 18.2 K–Cl (3.42 Å) bonds per nm², for the two new faces together.", "The slab is bare and stoichiometric. A learned potential (PET-OMat) chose its cut and starting positions, from which r²SCAN+rVV10 relaxed it, with its middle held. A reconstruction may have been missed.", "The remaining notes are on the crystal's structure and ground state.", "In our tests on compounds of Rh, Ir, Pd, Pt or Au with oxygen or a halogen, the gap in r²SCAN+rVV10 was typically 30 to 50% narrower than HSE06's, which may itself be too wide.", "With spin–orbit coupling a gap in r²SCAN+rVV10 is usually too narrow, so it needn't be nearer the real one than the gap without."], "values": {"surface_energy_J_per_m2": 0.23, "ionisation_energy_eV": 7.47, "electron_affinity_eV": 5.52, "ionisation_energy_hse06_eV": 8.21, "electron_affinity_hse06_eV": 5.15, "gap_at_face_eV": 1.76, "filled_surface_states_above_valence_top_eV": 0.19, "tensile_surface_stress_averaged_over_directions_N_per_m": 0.0, "outer_atoms_move_out_from_slab_middle_A": {"Cl": -0.07}}, "structure": {"cell": {"a": 9.661}, "sites": [["K", "8c", 0.25, 0.25, 0.25], ["Pt", "4a", 0, 0, 0], ["Cl", "24e", 0.2407, 0, 0]], "relaxed_in": "r²SCAN+rVV10", "starting_structure": "a measured one from the Crystallography Open Database", "slab": {"atoms": 45, "thickness_A": 17.1, "surface_cell": {"a": 6.83, "b": 9.66, "gamma": 90.0}}}, "ground_state": {"method": "r²SCAN+rVV10", "program": "dft", "energy_above_hull_meV_per_atom": 0, "magnetic_order": "none"}, "notes_on_the_results": {"notes": ["The values leave out spin–orbit coupling, which takes the crystal's gap from 1.95 to 1.82 eV, and can move both band edges.", "The remaining notes are on the crystal's structure and ground state.", "An estimate puts this formula's other structure higher. It rests on a stored DFT result in the DFT code's r²SCAN, shifted by a fit to the scale of the DFT code's r²SCAN+rVV10. Only the shift depends on a structure that a learned potential relaxed."]}, "run_times": {"this_property": ["The learned potential PET-OMat, first guess at the structure, which DFT may not use (9 atoms): 7 s on 4 vCPUs (AMD EPYC).", "The learned potential PET-OMat, screening and relaxations of candidate slabs, 3 runs (at most 128 atoms): from 62 s (1 face) to 3.9 min (7 faces) on 16 vCPUs, summing to 6.3 min.", "r²SCAN+rVV10 relaxation in a fixed cell, 6 runs (cell with vacuum): from 12 s (36 atoms, 9 k-points, 2 steps) to 46 s (72 atoms, 9 k-points, 4 steps) on 16 vCPUs (AMD EPYC), summing to 2.4 min.", "r²SCAN+rVV10 single point, 8 runs: from 8 s (9 atoms, 45 k-points) to 28 s (27 atoms, 9 k-points, cell with vacuum) on 4 vCPUs (AMD EPYC), summing to 2.7 min.", "r²SCAN+rVV10 single point, 4 runs (cell with vacuum): from 14 s (45 atoms, 2 k-points) to 41 s (72 atoms, 9 k-points) on 16 vCPUs (AMD EPYC), summing to 90 s.", "r²SCAN+rVV10 single point with band energies, 3 runs (9 k-points, cell with vacuum): from 15 s (36 atoms, bands at 7 k-points) to 66 s (72 atoms, bands at 15 k-points) on 16 vCPUs (AMD EPYC), summing to 1.9 min.", "r²SCAN+rVV10 single point with band energies, 2 runs (9 atoms, bands at 1 k-point): 5 s (3×3×3 k-mesh) and 6 s (4×4×4 k-mesh) on 4 vCPUs (AMD EPYC).", "HSE06 single point (9 atoms, 4×4×4 k-mesh): 11 s on 16 vCPUs (AMD EPYC).", "HSE06 single point, 3 runs (cell with vacuum): from 19 s (27 atoms, 4 k-points) to 60 s (45 atoms, 2 k-points) on 16 vCPUs (AMD EPYC), summing to 2.1 min.", "Together these used 4.0 vCPU-hours.", "These runs were for 3 cuts of its faces together."]}}